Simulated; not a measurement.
{"material": "amorphous Si₉₀H₁₀ at 2.313 g/cm³", "nominal_atomic_percent": {"H": 10.0, "Si": 90.0}, "how_its_cells_were_made": "Learned potentials (NEPs) cooled 6 melts of about 107 atoms (starting temperature 1900 to 2300 K) at 4.2 to 290 K/ps, at the stated density. Of several coolings of each, the amorphous one of lowest energy was annealed by the learned potential PET-MAD. The amorphous ones were 6 from NEP89. VASP, in r²SCAN+rVV10 without spin, then relaxed each glass's atoms at 0 K. Springs hindered gas molecules from forming while it was hot. The density is an input. So fast a quench leaves far more dangling bonds than a real film has, and the composition may really crystallise or unmix.", "cell": "Number 3 of 6. One cell's values scatter about the glass's.", "atoms_in_the_cell": {"H": 10, "Si": 96}, "structure": {"method": "A learned potential's quench, last relaxed in r²SCAN+rVV10 by our DFT code.", "cubic_cell_side_angstrom": 12.478, "positions_angstrom": {"H": [[9.47, 3.2, 9.61], [6.69, 12.16, 10.63], [9.02, 11.58, 8.39], [7.36, 1.25, 7.97], [4.23, 1.64, 10.99], [5.38, 1.79, 8.42], [9.67, 9.3, 9.23], [9.56, 11.03, 10.53], [7.42, 10.98, 7.03], [6.71, 9.12, 9.15]], "Si": [[4.92, 8.44, 1.47], [10.53, 8.71, 12.32], [10.9, 5.55, 11.64], [2.52, 5.54, 10.18], [6.42, 6.91, 2.37], [7.48, 6.31, 0.43], [10.63, 12.34, 0.65], [11.91, 3.5, 11.64], [6.09, 0.91, 0.99], [2.23, 3.92, 4.32], [0.42, 12.21, 5.31], [9.46, 5.27, 0.97], [8.44, 7.87, 3.2], [6.45, 3.17, 0.58], [11.96, 8.54, 3.18], [6.84, 8.16, 10.29], [5.8, 1.76, 5.05], [2.98, 1.87, 11.78], [9.46, 11.23, 2.25], [3.15, 6.26, 8.06], [4.24, 2.75, 8.54], [8.58, 12.01, 4.25], [4.54, 3.78, 4.9], [8.19, 4.41, 4.34], [6.12, 5.39, 4.11], [8.69, 3.12, 0.99], [3.08, 10.7, 12.1], [1.26, 5.89, 5.13], [10.76, 10.81, 11.4], [10.08, 9.08, 2.08], [7.34, 5.94, 9.69], [8.23, 8.43, 12.1], [4.23, 5.77, 11.65], [10.31, 2.25, 10.42], [11.79, 5.28, 3.74], [1.6, 12.43, 11.75], [1.32, 9.97, 3.04], [0.65, 2.36, 8.82], [4.75, 8.39, 5.78], [7.75, 10.44, 0.84], [6.3, 4.82, 11.44], [11.78, 8.59, 5.48], [12.4, 4.23, 7.6], [11.44, 0.81, 9.06], [4.94, 7.97, 11.64], [4.36, 12.39, 4.94], [7.57, 1.9, 6.64], [3.32, 9.05, 10.44], [1.57, 3.42, 10.68], [2.92, 7.45, 4.6], [2.55, 12.24, 6.39], [3.88, 8.56, 8.05], [8.29, 4.09, 6.64], [2.4, 10.1, 7.21], [1.8, 3.81, 2.02], [2.66, 9.16, 1.34], [11.57, 10.68, 6.5], [1.05, 2.93, 6.04], [9.17, 1.31, 12.13], [0.94, 6.29, 7.4], [3.4, 2.21, 1.67], [8.4, 8.25, 5.48], [1.57, 9.19, 5.24], [10.25, 7.99, 8.85], [6.67, 5.46, 7.55], [12.31, 7.22, 12.37], [10.1, 12.14, 7.53], [3.45, 5.28, 1.28], [9.61, 5.9, 3.28], [8.87, 2.56, 3.18], [7.1, 1.01, 3.2], [6.53, 6.97, 5.83], [5.0, 3.87, 2.26], [5.91, 10.32, 2.28], [7.61, 10.43, 5.65], [5.52, 10.34, 4.63], [11.71, 1.73, 5.22], [4.57, 4.58, 7.23], [0.26, 0.55, 1.1], [10.23, 5.04, 7.5], [2.43, 1.75, 7.53], [10.21, 7.31, 6.63], [9.54, 1.01, 5.78], [12.34, 2.8, 1.32], [0.45, 10.16, 8.35], [4.46, 11.76, 1.23], [11.2, 2.96, 3.32], [1.43, 7.55, 10.7], [1.01, 12.18, 3.08], [9.67, 5.91, 9.66], [0.08, 7.94, 8.85], [7.4, 12.29, 11.94], [0.08, 11.59, 10.17], [3.22, 0.28, 2.92], [0.31, 6.64, 2.14], [2.59, 7.1, 2.31]]}}, "density": {"method": "It's an input.", "g_per_cm3": 2.31}, "pressure": {"method": "The static pressure at that density, in r²SCAN+rVV10 by our DFT code.", "known_error": "It was within 1.5 GPa of VASP's in 19 films. It depends on the quench, and isn't a prediction of a deposited film's stress.", "gpa": 4.7}, "thermal_conductivity": {"method": "Calculated by the harmonic theory of Allen and Feldman, in r²SCAN+rVV10 without spin, by our plane-wave PAW DFT code. That relaxed the cell's atoms again at its volume, to 0.003 eV/Å, and found its force constants by perturbation theory, at 500 eV and the k-point (¼, ¼, ¼). They were interpolated to 4×4×4 wavevectors. The long-ranged forces of the Born charges are left out in this cell, where the filled and empty levels at that k-point, which may be a defect's, lie within 0.5 eV, and the levels there are smeared by 0.05 eV. A mode's diffusivity sums its couplings to the others by the heat flux, and we gave that sum's delta function a Gaussian's standard deviation of 1.2 meV, which is four spacings of the lower half of the modes. The modes have Bose–Einstein statistics, and the structure is frozen at every temperature. Anharmonicity, the long free paths of sound waves, any electrons' heat and a film's interfaces are left out.", "known_error": "It failed its check, and can read far too low. For 17 films of silicon nitride, silicon and carbon at room temperature, it gave a median 0.7 of the measured value, and 0.4 to 1.0 for eight in ten. It told them apart no better than one constant does. Hydrogenated silicon came out at a third of the measured value, and a bulk diamond-like carbon at under a tenth. Three carbon films read 0.8 to 1.5 at room temperature, and 0.4 to 0.9 at 100 K.", "cautions": ["Some of these results are doubtful; see the notes after them."], "at_300_k_w_per_m_k": 0.636, "along_x_y_and_z_at_300_k_w_per_m_k": [0.629, 0.662, 0.617], "by_temperature_w_per_m_k": {"100 K": 0.388, "150 K": 0.502, "200 K": 0.57, "250 K": 0.61, "300 K": 0.636, "400 K": 0.665, "500 K": 0.68, "600 K": 0.688}, "notes_on_the_results": {"cautions": ["In this cell, halving or doubling the Gaussian changes the value at 100 K by 12%."]}}, "run_times": ["r²SCAN+rVV10 relaxation, perturbation theory and Allen–Feldman sums in our DFT code (106 atoms): 1,626 s on 16 vCPUs (AMD EPYC)."]}